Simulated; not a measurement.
{"material": "Bi(0001) on TaN-ended Ta₂N(10−11) (ε-Fe₂N structure)", "family": "metal films on conducting carbides and nitrides", "design": {"metal": "Bi(0001)", "substrate": "Ta2N(10-11):TaN"}, "interface": "Bi(0001) on TaN-ended Ta₂N(10−11) (ε-Fe₂N structure)", "metal_structure": "α-arsenic", "model": "A clean film on a clean face, at 0 K. It is strained to a common cell with at least six of its atoms to a layer, and never to a smaller one or a multiple of that, even where the two lattices match, so it usually meets the face at many different sites. The work of adhesion is the work to part them, or twice the metal's surface energy if that is less. The contact angle follows from it by the Young–Dupré equation.", "method": "r²SCAN+rVV10 with PAW at 450 eV, in the DFT code. The learned potential PET-MAD searched for the face's reconstruction and the film's placing, and DFT relaxed the lowest that it found, with the ceramic's lower half held and the film's outer layers rigid. There is no dipole correction. Each material's crystal and surface energy, and an insulator's band edges, were calculated once beforehand, and aren't among this design's timed runs.", "check_against_measurements": {"summary": "The work of adhesion was compared with published wetting, mostly read at second hand (Samsonov 1980, Xiao 1996, Nicholas 1998, Frage 2002, and others). Nearly all is of liquid drops, whose works were divided by 0.78, the median ratio of the liquids' measured tensions to the calculated surface energies. Only six pairs on these crystals were scored, too few for a verdict. Changes between Ag, Cu, Co and Ni on TiN were 0.89 J/m² off, against 1.68 for predicting none. The one change of substrate was 2.7 J/m² off, against a single doubtful angle for Co on ZrN, so the least change is supported only for a change of metal. On TiN and TiC, Ag, Cu, Co and Sn came out 0.5 to 1.2 J/m² too high. Pairs that reacted in the laboratory or were disputed were left out, though some are allowed here, such as Co on TiC. The angle was not scored, and the height is unchecked. Those six are all on the rock salt structure. Two that were found later, Cu on Mo₂C and Ag on Ti₂SnC, were missed by 0.1 and 0.2 J/m². The second was calculated to wet fully, so its value is just twice silver's surface energy. The other structures are unchecked, as are films of Sb, Bi and compounds.", "properties": {"work of adhesion": {"bar": "missed, with an error in a change of 1.30 J/m² where at most 0.45 was allowed, on 4 independent changes where 8 were needed", "least_change_taken_as_resolved": "1.5 J/m²"}}}, "warnings": ["This face's ending names its highest atoms, or an ionic crystal's highest cation, which needn't make up its whole outer plane.", "To fit the cell, the film is strained by over 7% in one direction, far more than a thick film would hold. The work to part is that strained film's, while the metal's surface energy, which sets the contact angle and caps the work of adhesion, is the unstrained one.", "There is no spin–orbit coupling, which weakens the bonds of metallic bismuth, and lowers the conduction edge of a compound of lead or bismuth."], "caution": "Some of these results are doubtful; see the notes after them.", "work_of_adhesion_J_per_m2": 0.62, "work_to_part_J_per_m2": 1.36, "work_to_part_before_sides_relax_J_per_m2": 1.99, "work_to_part_by_PET_MAD_J_per_m2": 1.07, "given_back_as_sides_relax_J_per_m2": {"film": 0.4, "ceramic": 0.23}, "contact_angle_degrees": 0, "metal_surface_energy_J_per_m2": 0.31, "ceramic_surface_energy_mean_of_both_faces_J_per_m2": 3.28, "first_layer_above_highest_ceramic_atom_angstrom": 1.96, "first_layer_to_nearest_ceramic_atom": {"Bi–Ta": {"least_angstrom": 3.01, "mean_angstrom": 3.09, "film_atoms": 8, "film_atoms_near_the_least": 8, "near_means_within_angstrom": 0.35}, "Bi–N": {"least_angstrom": 2.85, "mean_angstrom": 3.19, "film_atoms": 8, "film_atoms_near_the_least": 4, "near_means_within_angstrom": 0.35}}, "in_the_top_angstrom_of_a_cell_of_the_bare_face": "2 N and 2 Ta", "area_angstrom2": 141.8, "film_principal_strains": [0.0881, -0.0794], "angle_as_laid_between_film_shortest_in_plane_bond_and_face_shortest_repeat_degrees": 20.0, "k_mesh": [4, 2, 1], "crystals": ["Ta₂N is indexed in P-31m, with a = 5.279 Å, c = 4.921 Å, as DFT relaxed it. It started from the Materials Project's entry mp-1079438, which PET-MAD relaxed first.", "Bi is indexed in R-3m, with a = 4.521 Å, c = 12.034 Å, as DFT relaxed it. It started from the Crystallography Open Database's entry 9009658, which PET-MAD relaxed first."], "structure_relaxed_by_PET_MAD": {"cell_angstrom": [[-5.286, 4.913, 0.0], [-13.009, -14.74, 0.0], [0.0, 0.0, 32.422]], "elements": ["Ta", "Ta", "Ta", "Ta", "Ta", "Ta", "Ta", "Ta", "Ta", "Ta", "Ta", "Ta", "N", "N", "N", "N", "Ta", "Ta", "Ta", "Ta", "N", "N", "N", "N", "Ta", "Ta", "Ta", "Ta", "N", "N", "N", "N", "Ta", "Ta", "Ta", "Ta", "Ta", "Ta", "Ta", "Ta", "Ta", "Ta", "Ta", "Ta", "Ta", "Ta", "Ta", "Ta", "N", "N", "N", "N", "Ta", "Ta", "Ta", "Ta", "N", "N", "N", "N", "Ta", "Ta", "Ta", "Ta", "N", "N", "N", "N", "Ta", "Ta", "Ta", "Ta", "Ta", "Ta", "Ta", "Ta", "Ta", "Ta", "Ta", "Ta", "Ta", "Ta", "Ta", "Ta", "N", "N", "N", "N", "Ta", "Ta", "Ta", "Ta", "N", "N", "N", "N", "Ta", "Ta", "Ta", "Ta", "N", "N", "N", "N", "Ta", "Ta", "Ta", "Ta", "Bi", "Bi", "Bi", "Bi", "Bi", "Bi", "Bi", "Bi", "Bi", "Bi", "Bi", "Bi", "Bi", "Bi", "Bi", "Bi", "Bi", "Bi", "Bi", "Bi", "Bi", "Bi", "Bi", "Bi", "Bi", "Bi", "Bi", "Bi", "Bi", "Bi", "Bi", "Bi", "Bi", "Bi", "Bi", "Bi", "Bi", "Bi", "Bi", "Bi", "Bi", "Bi", "Bi", "Bi", "Bi", "Bi", "Bi", "Bi"], "positions_angstrom": [[-11.287, -8.196, 5.5], [-9.356, -3.283, 5.5], [-13.218, -13.109, 5.5], [-7.426, 1.63, 5.5], [-13.908, -7.703, 5.998], [-11.977, -2.789, 5.998], [-2.83, 2.124, 5.998], [-4.76, -2.789, 5.998], [-10.931, -10.792, 6.497], [-9.0, -5.879, 6.497], [-5.138, 3.947, 6.497], [-7.069, -0.966, 6.497], [-14.158, -5.761, 6.634], [-6.941, -5.761, 6.634], [-16.089, -10.674, 6.634], [-5.01, -0.848, 6.634], [-12.064, -5.699, 6.986], [-10.133, -0.786, 6.986], [-13.994, -10.612, 6.986], [-2.916, -0.786, 6.986], [-10.567, -7.167, 7.172], [-8.636, -2.254, 7.172], [-12.498, -12.08, 7.172], [-6.705, 2.659, 7.172], [-16.331, -8.73, 7.468], [-9.115, -8.73, 7.468], [-5.253, 1.096, 7.468], [-7.184, -3.817, 7.468], [-14.188, -8.614, 7.834], [-12.257, -3.701, 7.834], [-3.11, 1.212, 7.834], [-5.041, -3.701, 7.834], [-12.04, -8.503, 8.128], [-10.11, -3.59, 8.128], [-13.971, -13.416, 8.128], [-8.179, 1.324, 8.128], [-14.381, -6.654, 8.697], [-7.164, -6.654, 8.697], [-16.311, -11.567, 8.697], [-5.233, -1.741, 8.697], [-10.115, -6.433, 9.16], [-8.184, -1.52, 9.16], [-12.046, -11.346, 9.16], [-6.253, 3.393, 9.16], [-14.387, -9.472, 9.782], [-12.456, -4.559, 9.782], [-3.309, 0.354, 9.782], [-5.24, -4.559, 9.782], [-12.249, -9.366, 10.05], [-10.319, -4.453, 10.05], [-1.171, 0.46, 10.05], [-8.388, 0.46, 10.05], [-17.317, -9.256, 10.328], [-10.104, -9.262, 10.329], [-6.244, 0.567, 10.33], [-8.176, -4.344, 10.328], [-13.9, -5.855, 10.641], [-6.685, -5.855, 10.633], [-15.833, -10.76, 10.649], [-4.756, -0.939, 10.648], [-12.455, -7.409, 10.953], [-10.515, -2.49, 10.942], [-14.395, -12.318, 10.962], [-3.31, -2.492, 10.974], [-10.316, -7.33, 11.184], [-8.383, -2.4, 11.181], [-12.248, -12.23, 11.176], [-6.458, 2.492, 11.184], [-15.394, -7.158, 11.442], [-8.178, -7.163, 11.42], [-4.323, 2.668, 11.44], [-6.252, -2.257, 11.426], [-10.498, -5.368, 11.984], [-8.547, -0.443, 12.014], [-12.406, -10.273, 11.995], [-1.307, -0.455, 11.97], [-13.475, -5.076, 12.612], [-6.267, -5.075, 12.594], [-15.422, -9.976, 12.624], [-4.398, -0.144, 12.62], [-10.484, -8.192, 13.214], [-8.568, -3.274, 13.19], [-12.399, -13.094, 13.188], [-6.636, 1.655, 13.216], [-15.547, -8.012, 13.452], [-8.323, -8.031, 13.399], [-4.477, 1.799, 13.472], [-6.433, -3.124, 13.415], [-13.422, -8.018, 13.672], [-11.488, -3.131, 13.662], [-2.335, 1.787, 13.61], [-4.303, -3.163, 13.699], [-11.925, -9.546, 13.924], [-9.996, -4.652, 13.898], [-0.84, 0.267, 13.928], [-8.066, 0.265, 13.995], [-10.394, -11.001, 14.246], [-8.476, -6.084, 14.205], [-4.585, 3.729, 14.196], [-6.541, -1.198, 14.192], [-13.574, -6.085, 14.488], [-6.375, -6.102, 14.446], [-15.478, -11.054, 14.478], [-4.449, -1.221, 14.489], [-11.554, -5.886, 14.764], [-9.644, -1.046, 14.731], [-13.454, -10.84, 14.696], [-2.43, -1.014, 14.547], [-16.924, -11.672, 17.26], [-18.257, -8.349, 16.442], [-19.67, -14.71, 17.002], [-20.972, -10.797, 17.476], [-24.487, -18.286, 16.74], [-23.959, -13.599, 16.522], [-26.83, -23.445, 16.726], [-27.984, -17.733, 16.316], [-19.15, -12.492, 19.126], [-20.22, -8.271, 18.975], [-22.348, -15.968, 17.699], [-23.504, -11.72, 18.864], [-24.968, -21.209, 17.757], [-26.906, -14.669, 16.955], [-16.13, -9.107, 18.72], [-29.657, -20.551, 17.12], [-18.202, -10.148, 21.298], [-13.933, -10.762, 21.298], [-21.454, -13.833, 21.298], [-17.185, -14.447, 21.298], [-24.707, -17.518, 21.298], [-20.438, -18.132, 21.298], [-27.959, -21.203, 21.298], [-23.69, -21.817, 21.298], [-16.44, -11.786, 22.91], [-17.457, -7.487, 22.91], [-19.692, -15.471, 22.91], [-20.709, -11.172, 22.91], [-22.945, -19.156, 22.91], [-23.962, -14.857, 22.91], [-26.197, -22.841, 22.91], [-27.214, -18.542, 22.91], [-18.947, -12.81, 25.309], [-19.964, -8.51, 25.309], [-22.2, -16.494, 25.309], [-23.216, -12.195, 25.309], [-25.452, -20.179, 25.309], [-26.469, -15.88, 25.309], [-15.695, -9.125, 25.309], [-29.721, -19.565, 25.309], [-18.202, -10.148, 26.922], [-13.933, -10.762, 26.922], [-21.454, -13.833, 26.922], [-17.185, -14.447, 26.922], [-24.707, -17.518, 26.922], [-20.438, -18.132, 26.922], [-27.959, -21.203, 26.922], [-23.69, -21.817, 26.922]]}, "structure_relaxed_by_DFT": {"cell_angstrom": [[-5.286, 4.913, 0.0], [-13.009, -14.74, 0.0], [0.0, 0.0, 32.422]], "elements": ["Ta", "Ta", "Ta", "Ta", "Ta", "Ta", "Ta", "Ta", "Ta", "Ta", "Ta", "Ta", "N", "N", "N", "N", "Ta", "Ta", "Ta", "Ta", "N", "N", "N", "N", "Ta", "Ta", "Ta", "Ta", "N", "N", "N", "N", "Ta", "Ta", "Ta", "Ta", "Ta", "Ta", "Ta", "Ta", "Ta", "Ta", "Ta", "Ta", "Ta", "Ta", "Ta", "Ta", "N", "N", "N", "N", "Ta", "Ta", "Ta", "Ta", "N", "N", "N", "N", "Ta", "Ta", "Ta", "Ta", "N", "N", "N", "N", "Ta", "Ta", "Ta", "Ta", "Ta", "Ta", "Ta", "Ta", "Ta", "Ta", "Ta", "Ta", "Ta", "Ta", "Ta", "Ta", "N", "N", "N", "N", "Ta", "Ta", "Ta", "Ta", "N", "N", "N", "N", "Ta", "Ta", "Ta", "Ta", "N", "N", "N", "N", "Ta", "Ta", "Ta", "Ta", "Bi", "Bi", "Bi", "Bi", "Bi", "Bi", "Bi", "Bi", "Bi", "Bi", "Bi", "Bi", "Bi", "Bi", "Bi", "Bi", "Bi", "Bi", "Bi", "Bi", "Bi", "Bi", "Bi", "Bi", "Bi", "Bi", "Bi", "Bi", "Bi", "Bi", "Bi", "Bi", "Bi", "Bi", "Bi", "Bi", "Bi", "Bi", "Bi", "Bi", "Bi", "Bi", "Bi", "Bi", "Bi", "Bi", "Bi", "Bi"], "positions_angstrom": [[-11.287, -8.196, 5.5], [-9.356, -3.283, 5.5], [-13.218, -13.109, 5.5], [-7.426, 1.63, 5.5], [-13.908, -7.703, 5.998], [-11.977, -2.789, 5.998], [-2.83, 2.124, 5.998], [-4.76, -2.789, 5.998], [-10.931, -10.792, 6.497], [-9.0, -5.879, 6.497], [-5.138, 3.947, 6.497], [-7.069, -0.966, 6.497], [-14.158, -5.761, 6.634], [-6.941, -5.761, 6.634], [-16.089, -10.674, 6.634], [-5.01, -0.848, 6.634], [-12.064, -5.699, 6.986], [-10.133, -0.786, 6.986], [-13.994, -10.612, 6.986], [-2.916, -0.786, 6.986], [-10.567, -7.167, 7.172], [-8.636, -2.254, 7.172], [-12.498, -12.08, 7.172], [-6.705, 2.659, 7.172], [-16.331, -8.73, 7.468], [-9.115, -8.73, 7.468], [-5.253, 1.096, 7.468], [-7.184, -3.817, 7.468], [-14.188, -8.614, 7.834], [-12.257, -3.701, 7.834], [-3.11, 1.212, 7.834], [-5.041, -3.701, 7.834], [-12.04, -8.503, 8.128], [-10.11, -3.59, 8.128], [-13.971, -13.416, 8.128], [-8.179, 1.324, 8.128], [-14.381, -6.654, 8.697], [-7.164, -6.654, 8.697], [-16.311, -11.567, 8.697], [-5.233, -1.741, 8.697], [-10.115, -6.433, 9.16], [-8.184, -1.52, 9.16], [-12.046, -11.346, 9.16], [-6.253, 3.393, 9.16], [-14.387, -9.472, 9.782], [-12.456, -4.559, 9.782], [-3.309, 0.354, 9.782], [-5.24, -4.559, 9.782], [-12.249, -9.366, 10.05], [-10.319, -4.453, 10.05], [-1.171, 0.46, 10.05], [-8.388, 0.46, 10.05], [-17.313, -9.255, 10.299], [-10.103, -9.259, 10.293], [-6.243, 0.567, 10.304], [-8.172, -4.349, 10.298], [-13.913, -5.872, 10.615], [-6.696, -5.869, 10.603], [-15.848, -10.783, 10.626], [-4.766, -0.956, 10.617], [-12.454, -7.408, 10.942], [-10.522, -2.491, 10.929], [-14.392, -12.318, 10.942], [-3.309, -2.492, 10.951], [-10.32, -7.332, 11.158], [-8.395, -2.416, 11.162], [-12.258, -12.243, 11.163], [-6.467, 2.488, 11.167], [-15.4, -7.17, 11.424], [-8.178, -7.187, 11.396], [-4.331, 2.652, 11.419], [-6.252, -2.273, 11.401], [-10.503, -5.384, 11.965], [-8.576, -0.461, 11.991], [-12.422, -10.279, 11.976], [-1.333, -0.461, 11.947], [-13.518, -5.096, 12.596], [-6.296, -5.117, 12.582], [-15.459, -9.996, 12.614], [-4.417, -0.171, 12.597], [-10.495, -8.211, 13.185], [-8.555, -3.283, 13.158], [-12.426, -13.099, 13.159], [-6.646, 1.649, 13.184], [-15.579, -8.024, 13.396], [-8.326, -8.042, 13.337], [-4.516, 1.785, 13.426], [-6.446, -3.141, 13.35], [-13.445, -8.034, 13.595], [-11.472, -3.148, 13.612], [-2.37, 1.785, 13.561], [-4.327, -3.162, 13.612], [-11.951, -9.556, 13.885], [-9.968, -4.671, 13.871], [-0.881, 0.254, 13.88], [-8.088, 0.272, 13.965], [-10.416, -11.002, 14.226], [-8.474, -6.108, 14.149], [-4.632, 3.73, 14.17], [-6.578, -1.217, 14.145], [-13.574, -6.131, 14.445], [-6.386, -6.142, 14.43], [-15.507, -11.093, 14.463], [-4.483, -1.26, 14.459], [-11.548, -5.941, 14.653], [-9.657, -1.027, 14.682], [-13.468, -10.858, 14.626], [-2.471, -1.006, 14.481], [-16.979, -11.849, 17.114], [-18.166, -8.452, 16.3], [-19.814, -14.808, 16.919], [-21.092, -10.935, 17.389], [-24.21, -18.287, 16.718], [-24.234, -13.515, 16.37], [-27.06, -23.326, 16.57], [-27.988, -18.027, 16.134], [-19.194, -12.575, 18.99], [-20.23, -8.43, 18.78], [-22.594, -15.755, 17.739], [-23.642, -11.781, 18.785], [-24.913, -21.435, 17.582], [-26.875, -14.979, 17.02], [-16.221, -9.284, 18.61], [-29.958, -20.469, 17.162], [-18.256, -10.191, 21.03], [-13.986, -10.806, 21.03], [-21.508, -13.876, 21.03], [-17.239, -14.49, 21.03], [-24.76, -17.561, 21.03], [-20.491, -18.175, 21.03], [-28.012, -21.246, 21.03], [-23.743, -21.86, 21.03], [-16.494, -11.829, 22.643], [-17.51, -7.53, 22.643], [-19.746, -15.514, 22.643], [-20.763, -11.215, 22.643], [-22.998, -19.199, 22.643], [-24.015, -14.9, 22.643], [-26.25, -22.884, 22.643], [-27.267, -18.585, 22.643], [-19.001, -12.853, 25.041], [-20.018, -8.554, 25.041], [-22.253, -16.538, 25.041], [-23.27, -12.238, 25.041], [-25.505, -20.222, 25.041], [-26.522, -15.923, 25.041], [-15.748, -9.168, 25.041], [-29.774, -19.608, 25.041], [-18.256, -10.191, 26.654], [-13.986, -10.806, 26.654], [-21.508, -13.876, 26.654], [-17.239, -14.49, 26.654], [-24.76, -17.561, 26.654], [-20.491, -18.175, 26.654], [-28.012, -21.246, 26.654], [-23.743, -21.86, 26.654]]}, "work_of_adhesion_is_capped": "The calculated work to part is larger than the metal's own work of cohesion, so the work of adhesion is the latter. The work to part is the interface's, and a margin of under about 0.1 J/m² doesn't settle which would break first.", "notes_on_the_results": {"warnings": ["The first layer's atoms have moved sideways against one another by 0.8 Å in rms, so that layer has turned or rearranged under the rest of the film, and the results are for that structure. In PET-MAD this placing takes 1.07 J/m² to part, against a median of 0.95 for all 16.", "Relaxed from where they part, the two sides would give 1.44 J/m². The work to part is less, since a side lies lower when it's relaxed as it was first made.", "In every placing that PET-MAD tried, some atom left its layer, so this interface is not abrupt."]}, "run_times": ["search of a film's placings with PET-MAD (156 atoms): 129 s on 16 vCPUs (Intel Xeon).", "r²SCAN+rVV10 relaxation of a slab, 5 runs (48 to 156 atoms): 47 to 1,104 s each on 16 vCPUs (AMD EPYC, Intel Xeon)."]}